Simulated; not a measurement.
{"formula": "ScB2", "space_group": "P6/mmm", "property": "the elastic constants, and the bulk, shear and Young's moduli", "method": {"name": "small strains, starting from the crystal as relaxed in BLYP", "program": "our DFT code", "run_in": "BLYP", "as_run": ["Our DFT code strained the relaxed crystal, in BLYP."], "in_general": "The cell is strained slightly along each independent direction, its atoms are relaxed, and the elastic constants are read from the stresses, in the ground state's own method and magnetic order. The moduli are Hill's means for a dense polycrystal at 0 K. They say how a perfect crystal gives at first, and nothing of when it yields or breaks. Our DFT code, VASP or ABINIT gives the forces and stresses, and our own scripts fit the constants to them. Outside our DFT code they also relax the atoms, and they correct VASP's stress for its cutoff."}, "notes": ["Our DFT code strained the relaxed crystal, in BLYP."], "values": {"bulk_modulus_in_GPa": 181, "shear_modulus_in_GPa": 179, "Young's_modulus_in_GPa": 404}, "structure": {"cell": {"a": 3.155, "c": 3.577}, "sites": [["Sc", "1a", 0, 0, 0], ["B", "2d", "1/3", "2/3", 0.5]], "relaxed_in": "BLYP", "starting_structure": "a measured one from the Crystallography Open Database"}, "notes_on_the_results": {"notes": ["Elastic constants in GPa (atoms relaxed under strains of about 2%, x along a and y in the plane of a and b): C₁₁ = 465, C₁₂ = 51.0, C₁₃ = 61.2, C₃₃ = 357, C₄₄ = 162.", "A polycrystal, by Hill's mean: bulk modulus 181 GPa, shear modulus 179 GPa, Young's modulus 404 GPa, Poisson's ratio 0.13."]}, "run_times": {"this_calculation": ["Our DFT code, BLYP relaxation in a fixed cell for the elastic constants, 2 runs (3 atoms, 11,109 k-points, 1 step): 3 s each on 4 vCPUs (AMD EPYC).", "Our DFT code, BLYP relaxation in a fixed cell for the elastic constants, 2 runs (3 atoms, 11,109 k-points): 13 s (3 steps) and 15 s (4 steps) on 16 vCPUs (AMD EPYC).", "Together these used 7.9 vCPU-minutes."]}}